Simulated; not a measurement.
{"formula": "Ca5Zn4Sn", "space_group": "P4/mmm", "property": "plasma frequency and Fermi velocity", "method": {"name": "r²SCAN", "program": "The DFT code and BoltzTraP2 26.3.1", "known_error": "In our tests on 28 metals, its plasma frequencies missed the measured ones by 13% in the median and were mostly too high, most of all in the magnets Fe and FeSn, at 1.7 and 2.6 times the measured."}, "notes": ["BoltzTraP2 interpolated the bands from 240 irreducible k-points. The sums over the Fermi surface are at 300 K, without spin–orbit coupling. The plasma frequency is Drude's, unscreened. All electrons are taken to have one mean free path λ, which isn't calculated. Correlations that make electrons heavier are left out."], "structure": {"cell": {"a": 3.667, "c": 18.682}, "sites": [["Ca", "1a", 0, 0, 0], ["Ca", "2g", 0, 0, 0.1951], ["Ca", "2g", 0, 0, 0.3893], ["Zn", "2h", 0.5, 0.5, 0.0969], ["Zn", "2h", 0.5, 0.5, 0.2894], ["Sn", "1d", 0.5, 0.5, 0.5]], "relaxed_in": "r²SCAN", "starting_structure": "a calculated one from the Alexandria database"}, "values": {"plasma_frequency_eV": 5.14, "rms_fermi_velocity_1e5_m_per_s": 6.71, "resistivity_times_mean_free_path_1e-16_ohm_m2": 13.5, "lowest_plasma_frequency_eV": 4.17, "highest_plasma_frequency_eV": 5.57, "resistivity_times_mean_free_path_along_best_axis_1e-16_ohm_m2": 11.6, "resistivity_times_mean_free_path_along_worst_axis_1e-16_ohm_m2": 20.3}, "ground_state": {"method": "r²SCAN", "program": "dft", "energy_above_hull_meV_per_atom": 100, "magnetic_order": "none"}, "notes_on_the_results": {"notes": ["The plasma frequency is 5.57 eV in the ab plane and 4.17 along c, with a root mean square of 5.14. On their own k-mesh, these sums have 0.57 states per eV and atom at the Fermi level.", "The resistivity times λ is 11.6 × 10⁻¹⁶ Ω m² in the ab plane and 20.3 along c, with a harmonic mean of 13.5."]}, "run_times": {"this_property": ["r²SCAN single point with band energies (10 atoms, 256 k-points, bands at 45 k-points): 20 s on 4 vCPUs (Intel Xeon).", "r²SCAN single point with band energies, 4 runs (10 atoms, 256 k-points): from 13 s to 16 s (both of those: bands at 320 k-points) on 16 vCPUs (AMD EPYC), summing to 60 s.", "BoltzTraP2, band interpolation and Boltzmann transport, 3 runs (10 atoms): from 10 s (10 bands, 240 irreducible k-points) to 13 s (10 bands, 108 irreducible k-points) on 4 vCPUs (AMD EPYC), summing to 34 s.", "Together these used 20 vCPU-minutes."]}}